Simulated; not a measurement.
{"formula": "Am9O16", "space_group": "P-1", "property": "relaxed structure and formation energy", "method": {"name": "r²SCAN", "program": "dft", "known_error": "On compounds of Pa to Cm in our tests, with or without rVV10, it missed over 50 measured formation enthalpies by 0.07 to 0.08 eV per atom and 147 volumes by 2.2% on average."}, "notes": ["DFT took every step of the relaxation. No distortion of lower symmetry was looked for, except any that an order of spins or orbitals brings, so the crystal may be unstable against one.", "The values with spin–orbit coupling rest on a further run, with no atom moved and the spins started along c. All the others leave it out. With Pa to Cm we haven't tested the coupling's effect on the formation energy against measurement, and it can differ much between functionals and between programs.", "The hull is built from a list of measured and predicted phases of these elements, in the same method. Most of those were relaxed by a learned potential and then loosely by DFT, which in a few left the potential's cell as it was.", "In our tests the cohesive energies of Th to Cm missed by up to 1 eV per atom.", "The density takes Am's mass number as 243.", "The states at the Fermi level are averaged over about 0.1 eV.", "A label such as Am1 counts that element's sites, in the structure's order.", "Our list of phases has no other structure of this formula, so none was compared.", "Nearly all the compounds of Am from which the hull is built are copies of like elements' compounds, so a missing competing phase is likelier than usual.", "A partly filled 5f shell has several states in r²SCAN, and a calculation can end in one that is up to 0.1 eV per atom above the lowest, with another gap and another ranking of the magnetic orders. In our tests against measurement, r²SCAN bound trivalent americium too weakly, by about 0.8 eV for each Am atom, and tetravalent by 0.4. So it can make americium divalent where it really isn't.", "The moments on americium are the spins alone, without the orbital moment, which opposes the spin and is usually as large or larger. The real moments on americium, and their order, may be quite different, or they may vanish.", "Americium has no stable isotope, so this crystal is radioactive.", "r²SCAN can give a metal moments that are too large, or that the real one lacks, and can choose the wrong order."], "caution": "Some of these results are doubtful; see the notes after them.", "structure": {"cell": {"a": 6.663, "b": 6.662, "c": 8.606, "alpha": 75.25, "beta": 82.18, "gamma": 80.3}, "sites": [["Am", "1a", 0, 0, 0], ["Am", "2i", 0.1094, 0.5264, 0.7707], ["Am", "2i", 0.2277, 0.1235, 0.5323], ["Am", "2i", 0.3378, 0.6783, 0.3326], ["Am", "2i", 0.415, 0.2375, 0.1004], ["O", "2i", 0.021, 0.2024, 0.7403], ["O", "2i", 0.0666, 0.2906, 0.0415], ["O", "2i", 0.1331, 0.8104, 0.5507], ["O", "2i", 0.2098, 0.3917, 0.2925], ["O", "2i", 0.3255, 0.9064, 0.0574], ["O", "2i", 0.3361, 0.4067, 0.5724], ["O", "2i", 0.4158, 0.4902, 0.8599], ["O", "2i", 0.4622, 1.003, 0.3387]], "relaxed_in": "r²SCAN", "before_relaxation": {"source": "a guess, made by putting other elements into another crystal's structure, with its cell estimated from like compounds, by learned potentials and a fit to DFT's volumes", "space_group": "P-1", "cell": {"a": 6.676, "b": 6.684, "c": 8.637, "alpha": 74.92, "beta": 82.25, "gamma": 80.39}, "sites": [["Am", "1a", 0, 0, 0], ["Am", "2i", 0.1068, 0.5234, 0.7742], ["Am", "2i", 0.2261, 0.1241, 0.5302], ["Am", "2i", 0.3367, 0.6792, 0.3298], ["Am", "2i", 0.4154, 0.2357, 0.1006], ["O", "2i", 0.0193, 0.2071, 0.7439], ["O", "2i", 0.0729, 0.294, 0.0412], ["O", "2i", 0.1251, 0.807, 0.5487], ["O", "2i", 0.216, 0.3872, 0.2948], ["O", "2i", 0.3289, 0.9077, 0.0599], ["O", "2i", 0.3358, 0.4126, 0.5746], ["O", "2i", 0.4186, 0.4936, 0.8596], ["O", "2i", 0.466, 0.9935, 0.34]]}}, "values": {"formation_energy_eV_per_atom": -3.191, "energy_above_hull_meV_per_atom": 0, "cohesive_energy_eV_per_atom": 5.83, "band_gap_eV": 0.0, "states_at_fermi_level_per_eV_per_atom": 0.48, "unenhanced_sommerfeld_coefficient_mJ_per_K2_per_mol_of_atoms": 1.12, "density_g_per_cm3": 11.19, "volume_Å3_per_atom": 14.5, "magnetic_order": "ferromagnetic", "kind_of_order_is_decided_in_this_method": true, "net_moment_μB_per_formula_unit": 49.0, "formation_energy_with_spin_orbit_eV_per_atom": -3.292, "band_gap_with_spin_orbit_eV": 0.0, "states_at_fermi_level_with_spin_orbit_per_eV_per_atom": 0.57, "dimensions_of_bonding": 3, "is_polar": false, "nearest_neighbours_Å": {"Am–O": 2.18}, "neighbours": {"Am1": "6 O (2 at 2.18, 2 at 2.24 and 2 at 2.30 Å) [AmO₆ octahedron, angles 75 to 105°]", "Am2 and Am3": "7 O at 2.21 to 2.54 Å", "Am4": "8 O at 2.34 to 2.51 Å [AmO₈ cube]", "Am5": "7 O at 2.26 to 2.51 Å", "O1, O2, O7 and O8": "4 Am at 2.18 to 2.51 Å", "O3 and O5": "4 Am at 2.24 to 2.54 Å", "O4 and O6": "4 Am at 2.21 to 2.37 Å"}, "shortest_distances_of_other_pairs_Å": {"Am–Am": 3.66}, "lowest_mixture_of_other_formulas": [{"formula": "Am11O20", "space_group": "P-1", "share_of_atoms": 0.62, "formation_energy_eV_per_atom": -3.176, "structure_is_by_analogy": true}, {"formula": "Am7O12", "space_group": "R-3", "share_of_atoms": 0.38, "formation_energy_eV_per_atom": -3.207, "structure_is_by_analogy": true}], "energy_above_that_mixture_meV_per_atom": -3}, "notes_on_the_results": {"notes": ["Through its 6 O, Am1 shares edges with 6 Am, and corners with 6 Am (Am–O–Am 125 to 127°). Through their 7 O, Am2, Am3 and Am5 each share edges with 9 Am, and corners with 3 Am. Through its 8 O, Am4 shares edges with 12 Am.", "The formation energy is relative to distorted double hcp Am (antiferromagnetic in r²SCAN, unlike the real metal) and O₂ molecules.", "The relaxed crystal is itself among the listed phases, one built by analogy with a form of Pr₉O₁₆.", "r²SCAN puts the filled 5f levels of americium too high and the empty ones too low, which can close a gap, and then makes its magnetic order unreliable. Such salts are usually insulators, so the real crystal may well have a gap."]}, "run_times": {"relaxation_and_ground_state": ["r²SCAN single point, 53 runs (spin-polarised): from 28 s (25 atoms, 80 k-points, light settings) to 9.5 min (25 atoms, 280 k-points) on 16 vCPUs, summing to 2.0 h.", "r²SCAN relaxation, 2 runs (25 atoms, 120 k-points, spin-polarised): 24 min (10 steps) and 37 min (9 steps) on 16 vCPUs (Intel Xeon).", "r²SCAN single point with band energies, 3 runs (25 atoms, 280 k-points, spin-polarised): from 8.5 min to 11 min (both of those: bands at 167 k-points) on 16 vCPUs (Intel Xeon), summing to 28 min.", "r²SCAN single point with density of states (25 atoms, 60 k-points, 480-point k-mesh for the density of states, spin-polarised): 4.0 min on 16 vCPUs (Intel Xeon).", "r²SCAN+SOC single point with density of states (25 atoms, 60 k-points, 480-point k-mesh for the density of states): 45 min on 16 vCPUs (Intel Xeon).", "Together these used 69 vCPU-hours."]}}